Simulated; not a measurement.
{"formula": "ScAg2In4", "space_group": "P4/mmm", "property": "Bader charges", "method": {"name": "r²SCAN, with Bader's analysis of the density", "program": "our DFT code", "known_error": "In our tests on over 100 crystals, our DFT code's and VASP's mean charges of an element differed by 0.01 e in the median, and by about 0.3 e at most, in perchlorates, where our DFT code's match a calculation with all the electrons."}, "notes": ["A Bader charge is not an oxidation state: in a salt it's usually smaller, and in an alloy it also counts how the atoms share the space.", "Our own script averages the atoms' charges, and gives any maximum of the density on a bond between two like atoms of a non-metal or metalloid to those atoms.", "Electrons between the atoms, as in an electride, count as an atom's unless the density has a maximum there."], "structure": {"cell": {"a": 4.662, "c": 7.107}, "sites": [["Sc", "1a", 0, 0, 0], ["Ag", "1b", 0, 0, 0.5], ["Ag", "1c", 0.5, 0.5, 0], ["In", "4i", 0, 0.5, 0.271]], "relaxed_in": "r²SCAN", "starting_structure": "a calculated one from the Alexandria database"}, "values": {"mean_charges_e": {"Sc": 1.38, "Ag": -0.58, "In": -0.06}, "mean_basin_volumes_Å3": {"Sc": 12.6, "Ag": 21.9, "In": 24.5}}, "ground_state": {"method": "r²SCAN", "program": "our DFT code", "energy_above_hull_meV_per_atom": 21, "magnetic_order": "none"}, "run_times": {"this_property": ["Our DFT code, r²SCAN single point with Bader charges (7 atoms, 576 k-points): 16 s on 4 vCPUs (AMD EPYC)."]}}